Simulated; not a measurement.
{"formula": "Ce2O3", "space_group": "P-3m1", "property": "the gap and the moments in a hybrid functional", "method": {"name": "a hybrid functional, starting from the crystal as relaxed in r²SCAN+U (U = 1 eV on Ce)", "program": "dft", "settings": {"hybrid": "r2SCAN0"}, "run_in": "r²SCAN0", "as_run": ["The DFT code calculated the crystal as relaxed in r²SCAN+U, with no atom moved and in its magnetic order, in r²SCAN0, which has 25% exact exchange at every range, with the rest of exchange and correlation from r²SCAN."], "in_general": "Bands and any moments are made self-consistent in the hybrid from the ground state's magnetic order, with atoms held and without spin–orbit coupling. The less a crystal screens, the more exact exchange it needs. In our tests against 125 nonmagnetic solids' measured gaps, HSE06 was mostly nearer where PBE0 gave under 5 eV, which averaged 0.5 too wide. PBE0 was nearer above. Beyond 6.5 eV both fell short. The DFT code gives the levels and the moments, and our own scripts find the band edges among them.", "caveats": ["A structure of 1926 has it in P321. This is the accepted one, in P-3m1."]}, "notes": ["The DFT code calculated the crystal as relaxed in r²SCAN+U, with no atom moved and in its magnetic order, in r²SCAN0, which has 25% exact exchange at every range, with the rest of exchange and correlation from r²SCAN."], "structure": {"cell": {"a": 3.877, "c": 6.091}, "sites": [["Ce", "2d", "1/3", "2/3", 0.2458], ["O", "1a", 0, 0, 0], ["O", "2d", "1/3", "2/3", 0.6457]], "relaxed_in": "r²SCAN+U (U = 1 eV on Ce)", "starting_structure": "a calculated one from the Materials Project"}, "values": {"band_gap_by_r²SCAN0_in_eV": 4.11}, "notes_on_the_results": {"notes": ["Band gap (r²SCAN0): 4.11 eV, indirect, from Γ to K. The least direct gap is 4.18 eV, at K. r²SCAN+U's own gap is 1.33 eV, and direct.", "Moments in r²SCAN0: Ce 0.93 (0.92 before) μB, with a net moment of 0.00 μB per formula unit."]}, "run_times": {"this_calculation": ["r²SCAN0 single point with band energies (5 atoms, 108 k-points, bands at 2 k-points, spin-polarised): 77 s on 16 vCPUs (Intel Xeon)."]}}